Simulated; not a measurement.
{"material": "TiCo₂ on 3C-SiC(001)", "family": "contacts to silicon carbide", "design": {"semiconductor": "3C-SiC", "face": "(001)", "contact": "TiCo2"}, "name": "TiCo₂ on 3C-SiC(001)", "semiconductor": "3C-SiC", "semiconductor_face": "(001)", "contact": "TiCo2", "contact_structure": "relaxed from COD 1525441", "contact_space_group": "Fd-3m", "spin": "collinear, started from parallel moments", "terminating_element": null, "segregated_element": null, "method": "Periodic cells of alternating semiconductor and contact, each with two interfaces and its own orientation of the contact, which takes the strain. The learned potential PET-MAD chose each cell's endings and arrangement. Our DFT code then relaxed all but the semiconductor's middle in r²SCAN (PAW, 480 eV). A barrier joins r²SCAN's Fermi level to the bulk's HSE06 band edges through the electrostatic potential in that middle, with spin–orbit coupling in the valence edge. It and the interface energy are means of the cell's two interfaces. The interface energy is against the bulk semiconductor and the strained contact, whose strain energy is r²SCAN's, at the chemical potentials given, which are in the middle of any range that is left free, and against the pure element for any added atoms. What any stress in that crystal adds to their difference is taken out. The comparison with measurements doesn't test that strain energy. The interface energy with no reservoir has each cell at the potentials that favour it least, of those that the two crystals allow. A relaxation has settled once its forces are under 0.12 eV/Å and the next step promises under 0.03 eV, or once they are under 0.35 eV/Å and two steps have gained under 0.03 eV.", "check_against_measurements": {"summary": "This method failed its comparison with measurements on such contacts. Against 8 published barriers of cleanly laid or reacted contacts on bare 6H-SiC, it was 0.39 eV off (root mean square), and 0.18 eV too high on average. Seven more, on oxygen-covered 3C-SiC, were 0.71 eV too low. Over all 15, the difference between two contacts was 0.51 eV off, which is worse than the 0.41 eV of predicting none, and had the right sign in only 12 of 23 pairs that differ by 0.2 eV or more. Most compounds, and interface energies, are unchecked. The calculated gaps are 0.11 to 0.14 eV under the measured ones in Hara's thesis (Kyoto University). So these values are this method's, and aren't known to be a real contact's.", "properties": {}}, "notes": ["with one cell, the barrier is that of the arrangement found, and another search could give a different one", "every interface is clean and at 0 K; the search lets the outer 3 to 4 Å of each crystal mix, which for a reactive metal can take up most or all of the contact, as that may be only 11 Å thick", "the search is short and can miss the lowest arrangement, and the barriers have no image lowering or band bending", "the k-mesh is shifted to leave out the zone's centre, so states at a band's very edge aren't sampled; a negative barrier means that the Fermi level lies in the band, and its size is rough", "VASP supplied the band edges' small steps from the k-mesh to the true extrema, and the spin–orbit shift"], "electron_barrier_eV": 0.65, "hole_barrier_eV": 1.57, "hse06_band_gap_eV": 2.22, "interface_energy_J_per_m2": 1.63, "interface_energy_with_no_reservoir_J_per_m2": 1.87, "values_are": "means over the cells", "cells_without_a_result": 0, "barrier_standard_error_eV": 0.27, "barrier_standard_error_is": "from the 0.27 eV by which such a contact's cells usually scatter", "chemical_potentials_against_the_elements_eV": {"Si": -0.36, "C": -0.36, "Ti": -0.37, "Co": -0.19}, "cells": [{"contact_face": "(100)", "contact_strains_percent": [2.9, 2.9], "area_angstrom2": 47.4, "formula": "C45Co34Si48Ti18", "electron_barrier_eV": 0.65, "hole_barrier_eV": 1.57, "interface_energy_J_per_m2": 1.63, "k_mesh": [4, 4, 1], "largest_force_eV_per_angstrom": 0.183, "relaxation_settled": true, "thickest_mixed_layer_angstrom": 0.1, "contact_atoms": 52, "contact_atoms_over_3.6_angstrom_from_the_semiconductors": 34, "structure_from_the_learned_potential": {"lattice_angstrom": [[3.079, 6.157, 0.0], [-6.157, 3.079, 0.0], [2.147, -0.014, 34.269]], "species": ["Ti", "Ti", "Co", "Co", "Co", "Co", "Ti", "Ti", "Co", "Co", "Co", "Co", "Ti", "Ti", "Si", "Co", "Si", "Si", "Si", "C", "C", "C", "C", "C", "Si", "Si", "Si", "Si", "Si", "C", "C", "C", "C", "C", "Si", "Si", "Si", "Si", "Si", "C", "C", "C", "C", "C", "Si", "Si", "Si", "Si", "Si", "C", "C", "C", "C", "C", "Si", "Si", "Si", "Si", "Si", "C", "C", "C", "C", "C", "Si", "Si", "Si", "Si", "Si", "C", "C", "C", "C", "C", "Si", "Si", "Si", "Si", "Si", "C", "C", "C", "C", "C", "Si", "Si", "Si", "Si", "Si", "C", "C", "C", "C", "C", "Si", "Si", "Si", "Si", "Si", "C", "C", "C", "C", "C", "Si", "Si", "Si", "Co", "Si", "Ti", "Ti", "Co", "Co", "Co", "Co", "Ti", "Ti", "Co", "Co", "Co", "Co", "Ti", "Ti", "Co", "Co", "Co", "Co", "Ti", "Ti", "Co", "Co", "Co", "Co", "Ti", "Ti", "Co", "Co", "Co", "Co", "Ti", "Ti", "Co", "Co", "Co", "Co"], "cartesian_positions_angstrom": [[0.496, 5.061, -14.598], [-4.126, 3.61, -14.442], [-2.854, 7.84, -13.794], [-1.61, 3.122, -13.674], [-0.798, 0.818, -13.867], [-2.145, 5.482, -13.645], [-0.228, 7.372, -13.07], [1.006, 2.746, -12.948], [1.618, 5.39, -12.353], [-5.403, 3.378, -12.213], [-0.554, 4.506, -12.132], [-3.003, 4.058, -11.922], [-2.579, 6.552, -11.519], [-1.296, 1.763, -10.886], [-4.01, 2.31, -10.76], [-0.096, 6.44, -10.685], [-4.605, 4.636, -10.389], [1.341, 4.625, -10.335], [-1.606, 4.452, -10.208], [-1.581, 6.077, -9.307], [1.496, 6.176, -9.306], [1.526, 3.092, -9.278], [-4.572, 3.156, -9.192], [-1.516, 2.971, -9.163], [-0.024, 0.015, -8.246], [-3.067, 6.188, -8.2], [-0.014, 6.174, -8.183], [0.001, 3.052, -8.136], [-3.054, 3.07, -8.119], [-3.088, 7.716, -7.113], [0.002, 4.622, -7.082], [0.006, 1.517, -7.075], [-3.067, 4.648, -7.076], [-0.015, 7.685, -7.058], [1.541, 4.622, -6.0], [-1.555, 7.702, -5.993], [-4.612, 4.618, -5.99], [-1.535, 4.628, -5.988], [-1.538, 1.531, -5.986], [-4.618, 3.08, -4.898], [1.539, 3.082, -4.902], [1.541, 6.154, -4.896], [-1.54, 3.08, -4.902], [-1.542, 6.164, -4.896], [0.0, 6.157, -3.81], [-3.079, 3.079, -3.81], [-3.079, 6.157, -3.81], [0.0, 0.0, -3.81], [0.0, 3.079, -3.81], [-3.079, 1.539, -2.721], [-3.079, 4.618, -2.721], [-3.079, 7.696, -2.721], [0.0, 1.539, -2.721], [0.0, 4.618, -2.721], [1.539, 4.618, -1.633], [-1.539, 1.539, -1.633], [-1.539, 4.618, -1.633], [-1.539, 7.696, -1.633], [-4.618, 4.618, -1.633], [1.539, 6.157, -0.544], [-1.539, 3.079, -0.544], [-1.539, 6.157, -0.544], [-4.618, 3.079, -0.544], [1.539, 3.079, -0.544], [-3.079, 6.157, 0.544], [0.0, 0.0, 0.544], [0.0, 3.079, 0.544], [0.0, 6.157, 0.544], [-3.079, 3.079, 0.544], [-3.079, 7.696, 1.633], [0.0, 1.539, 1.633], [0.0, 4.618, 1.633], [-3.079, 1.539, 1.633], [-3.079, 4.618, 1.633], [-1.539, 4.618, 2.721], [-1.539, 7.696, 2.721], [-4.618, 4.618, 2.721], [1.539, 4.618, 2.721], [-1.539, 1.539, 2.721], [-1.539, 6.157, 3.81], [-4.618, 3.079, 3.81], [1.539, 3.079, 3.81], [1.539, 6.157, 3.81], [-1.539, 3.079, 3.81], [-0.002, 3.062, 4.902], [0.009, 6.156, 4.897], [-3.076, 3.083, 4.902], [-3.085, 6.16, 4.899], [-0.003, -0.0, 4.909], [0.015, 4.599, 5.969], [-3.054, 1.543, 5.985], [-3.104, 4.628, 5.986], [-3.078, 7.697, 5.992], [-0.015, 1.529, 6.022], [-1.526, 4.641, 7.032], [-1.51, 7.692, 7.047], [1.528, 4.598, 7.09], [-4.643, 4.628, 7.109], [-1.549, 1.516, 7.15], [-1.428, 6.178, 8.082], [-1.612, 3.124, 8.104], [-4.632, 3.062, 8.182], [1.517, 6.11, 8.21], [-4.524, 6.111, 8.215], [-2.903, 6.082, 9.137], [-3.088, 9.05, 9.23], [-3.1, 3.095, 9.292], [1.276, 4.508, 9.596], [-0.768, 3.685, 9.683], [-0.176, 6.404, 9.773], [-5.014, 5.106, 10.442], [-2.524, 4.674, 10.858], [-1.864, 2.252, 11.08], [-2.975, 7.111, 11.084], [2.348, 6.222, 11.25], [-4.289, 2.519, 11.848], [0.341, 4.387, 11.989], [-3.953, 5.545, 12.606], [0.739, 6.853, 12.741], [-1.591, 6.053, 12.651], [-0.16, 1.791, 12.661], [-2.058, 3.551, 13.349], [-3.527, 8.181, 13.529], [-0.136, 5.56, 14.445], [-4.745, 4.024, 14.189], [-0.912, 7.857, 14.087], [0.725, 3.267, 14.244], [-1.25, 1.293, 15.012], [-2.722, 5.825, 15.009], [-0.858, 3.867, 15.859], [-2.394, 8.535, 15.733], [-3.169, 3.182, 15.707], [1.446, 4.656, 15.928], [-5.043, 5.089, 16.557], [-0.466, 6.653, 16.62], [-1.78, 2.357, 17.39], [-3.036, 7.049, 17.402], [-2.459, 4.684, 17.396], [2.315, 6.294, 17.311], [0.278, 4.279, 18.167], [-4.268, 2.815, 18.177], [0.829, 6.88, 18.968], [-3.869, 5.597, 19.05], [-1.496, 6.171, 18.977], [-0.011, 1.761, 18.775]]}, "structure_relaxed_in_r2scan": {"lattice_angstrom": [[3.079, 6.157, 0.0], [-6.157, 3.079, 0.0], [2.211, -0.026, 34.632]], "species": ["Ti", "Ti", "Co", "Co", "Co", "Co", "Ti", "Ti", "Co", "Co", "Co", "Co", "Ti", "Ti", "Si", "Co", "Si", "Si", "Si", "C", "C", "C", "C", "C", "Si", "Si", "Si", "Si", "Si", "C", "C", "C", "C", "C", "Si", "Si", "Si", "Si", "Si", "C", "C", "C", "C", "C", "Si", "Si", "Si", "Si", "Si", "C", "C", "C", "C", "C", "Si", "Si", "Si", "Si", "Si", "C", "C", "C", "C", "C", "Si", "Si", "Si", "Si", "Si", "C", "C", "C", "C", "C", "Si", "Si", "Si", "Si", "Si", "C", "C", "C", "C", "C", "Si", "Si", "Si", "Si", "Si", "C", "C", "C", "C", "C", "Si", "Si", "Si", "Si", "Si", "C", "C", "C", "C", "C", "Si", "Si", "Si", "Co", "Si", "Ti", "Ti", "Co", "Co", "Co", "Co", "Ti", "Ti", "Co", "Co", "Co", "Co", "Ti", "Ti", "Co", "Co", "Co", "Co", "Ti", "Ti", "Co", "Co", "Co", "Co", "Ti", "Ti", "Co", "Co", "Co", "Co", "Ti", "Ti", "Co", "Co", "Co", "Co"], "cartesian_positions_angstrom": [[0.406, 5.024, -14.653], [-4.16, 3.572, -14.523], [-3.009, 7.759, -13.812], [-1.576, 3.128, -13.766], [-0.794, 0.832, -13.847], [-2.253, 5.437, -13.789], [-0.242, 7.375, -13.033], [1.012, 2.684, -12.945], [1.547, 5.337, -12.371], [-5.399, 3.264, -12.257], [-0.61, 4.528, -12.246], [-3.072, 4.028, -11.979], [-2.591, 6.484, -11.478], [-1.32, 1.67, -10.833], [-4.031, 2.246, -10.717], [-0.101, 6.333, -10.664], [-4.626, 4.617, -10.394], [1.427, 4.637, -10.31], [-1.629, 4.426, -10.242], [-1.61, 6.054, -9.312], [1.506, 6.187, -9.273], [1.519, 3.084, -9.277], [-4.572, 3.151, -9.182], [-1.527, 2.979, -9.165], [-0.015, -0.004, -8.21], [-3.08, 6.162, -8.182], [-0.027, 6.163, -8.164], [-0.008, 3.04, -8.132], [-3.062, 3.068, -8.104], [-3.09, 7.693, -7.1], [-0.002, 4.608, -7.08], [0.004, 1.508, -7.066], [-3.068, 4.628, -7.062], [-0.023, 7.677, -7.059], [1.538, 4.608, -5.996], [-1.559, 7.695, -5.987], [-4.614, 4.605, -5.988], [-1.54, 4.627, -5.983], [-1.543, 1.521, -5.986], [-4.616, 3.072, -4.895], [1.537, 3.067, -4.902], [1.542, 6.142, -4.9], [-1.538, 3.073, -4.908], [-1.538, 6.16, -4.892], [0.0, 6.157, -3.81], [-3.079, 3.079, -3.81], [-3.079, 6.157, -3.81], [0.0, 0.0, -3.81], [0.0, 3.079, -3.81], [-3.079, 1.539, -2.721], [-3.079, 4.618, -2.721], [-3.079, 7.696, -2.721], [0.0, 1.539, -2.721], [0.0, 4.618, -2.721], [1.539, 4.618, -1.633], [-1.539, 1.539, -1.633], [-1.539, 4.618, -1.633], [-1.539, 7.696, -1.633], [-4.618, 4.618, -1.633], [1.539, 6.157, -0.544], [-1.539, 3.079, -0.544], [-1.539, 6.157, -0.544], [-4.618, 3.079, -0.544], [1.539, 3.079, -0.544], [-3.079, 6.157, 0.544], [0.0, 0.0, 0.544], [0.0, 3.079, 0.544], [0.0, 6.157, 0.544], [-3.079, 3.079, 0.544], [-3.079, 7.696, 1.633], [0.0, 1.539, 1.633], [0.0, 4.618, 1.633], [-3.079, 1.539, 1.633], [-3.079, 4.618, 1.633], [-1.539, 4.618, 2.721], [-1.539, 7.696, 2.721], [-4.618, 4.618, 2.721], [1.539, 4.618, 2.721], [-1.539, 1.539, 2.721], [-1.539, 6.157, 3.81], [-4.618, 3.079, 3.81], [1.539, 3.079, 3.81], [1.539, 6.157, 3.81], [-1.539, 3.079, 3.81], [-0.002, 3.06, 4.901], [0.008, 6.159, 4.899], [-3.077, 3.09, 4.894], [-3.085, 6.154, 4.896], [-0.002, 0.008, 4.906], [0.015, 4.599, 5.971], [-3.062, 1.554, 5.975], [-3.095, 4.627, 5.978], [-3.079, 7.699, 5.983], [-0.006, 1.532, 6.018], [-1.534, 4.643, 7.017], [-1.514, 7.692, 7.043], [1.53, 4.597, 7.077], [-4.629, 4.62, 7.097], [-1.55, 1.53, 7.122], [-1.445, 6.176, 8.079], [-1.619, 3.132, 8.093], [-4.628, 3.06, 8.188], [1.504, 6.129, 8.185], [-4.52, 6.092, 8.225], [-2.892, 6.073, 9.156], [-3.102, 9.129, 9.224], [-3.085, 3.078, 9.305], [1.354, 4.522, 9.577], [-0.716, 3.675, 9.632], [-0.135, 6.384, 9.746], [-4.954, 5.112, 10.392], [-2.497, 4.63, 10.894], [-1.738, 2.3, 11.163], [-2.997, 7.093, 11.159], [2.354, 6.173, 11.284], [-4.232, 2.552, 11.855], [0.324, 4.385, 11.947], [-3.921, 5.453, 12.694], [0.691, 6.904, 12.752], [-1.611, 6.125, 12.691], [-0.081, 1.616, 12.731], [-2.042, 3.538, 13.427], [-3.497, 8.118, 13.574], [-0.082, 5.415, 14.367], [-4.671, 3.887, 14.318], [-0.847, 7.725, 14.325], [0.716, 3.128, 14.346], [-1.233, 1.241, 15.118], [-2.738, 5.785, 15.156], [-0.848, 3.881, 15.97], [-2.368, 8.508, 15.962], [-3.15, 3.115, 15.947], [1.474, 4.671, 15.963], [-5.077, 5.023, 16.751], [-0.45, 6.607, 16.795], [-1.626, 2.348, 17.584], [-3.142, 6.957, 17.579], [-2.394, 4.65, 17.592], [2.253, 6.193, 17.578], [0.298, 4.248, 18.37], [-4.26, 2.746, 18.437], [0.712, 6.939, 19.209], [-3.933, 5.436, 19.217], [-1.611, 6.174, 19.218], [-0.083, 1.588, 19.177]]}}], "notes_on_the_results": {"notes": ["the search could add or remove atoms at the chemical potentials given, as if from a reservoir, and the interface energy includes what that gained; had the two crystals been their only source, with pure elements left over, the same cells would give 1.87 J/m², or less if those elements reacted in turn", "the learned potential has no spin; in r²SCAN the moments were started parallel, and some may have turned over; no other start was tried, though another order may lie lower, and the real crystal may be antiferromagnetic or nonmagnetic"]}, "run_times": ["structure search with the learned potential PET-MAD (145 atoms): 1,339 s on 16 vCPUs (AMD EPYC).", "r²SCAN relaxation in our DFT code (145 atoms): 671 s on 16 vCPUs (AMD EPYC).", "r²SCAN single point in our DFT code (145 atoms): 1,630 s on 16 vCPUs (AMD EPYC).", "r²SCAN relaxation of the bulk contact, strained and unstrained, in our DFT code (6 atoms): 587 s on 4 vCPUs (Intel Xeon)."]}